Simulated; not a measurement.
{"formula": "NaPbGaF6", "space_group": "P312", "property": "effective masses", "method": {"name": "r²SCAN without spin–orbit coupling or phonons, as the bare bands' conductivity masses, averaged over each edge's carriers at 300 K", "program": "The DFT code and BoltzTraP2 26.3.1", "known_error": "Without spin–orbit coupling, masses in compounds of Tl, Pb, Bi, Po or At can be far off, and in our tests on two lead chalcogenides were about four times the measured ones or more."}, "notes": ["A carrier's mass is the harmonic mean over directions.", "The distance to the next band is the least at one k-point, among the states within 0.1 eV of the edge.", "Spin–orbit coupling on its heavy atoms can change the masses markedly.", "Coordinates of k are in the reciprocal axes of the conventional cell.", "The remaining notes are on the crystal's structure and ground state.", "Without spin–orbit coupling, the gap in r²SCAN of a halide of Tl or Pb is typically about 10% too narrow.", "With spin–orbit coupling a gap in r²SCAN is usually too narrow, so it needn't be nearer the real one than the gap without."], "values": {"electron_mass_mₑ": 0.7, "electron_masses_by_direction_mₑ": {"in the ab plane": 0.73, "along c": 0.63}, "electron_density_of_states_mass_mₑ": 0.68, "effective_density_of_conduction_states_at_300_K_per_cm3": 1.4e+19, "conduction_bottom_at": "A", "distance_to_the_next_conduction_band_eV": 1.64, "hole_mass_mₑ": 1.2, "hole_masses_by_direction_mₑ": {"in the ab plane": 1.4, "along c": 1.1}, "hole_density_of_states_mass_mₑ": 1.9, "effective_density_of_valence_states_at_300_K_per_cm3": 6.6e+19, "valence_top_at": "near k = (0.33, 0.33, 0.21)", "distance_to_the_next_valence_band_eV": 1.46}, "structure": {"cell": {"a": 5.51, "c": 5.064}, "sites": [["Na", "1a", 0, 0, 0], ["Pb", "1d", "1/3", "2/3", 0.5], ["Ga", "1e", "2/3", "1/3", 0], ["F", "6l", 0.3801, 0.0521, 0.7871]], "relaxed_in": "r²SCAN", "starting_structure": "a calculated one from the Alexandria database"}, "ground_state": {"method": "r²SCAN", "program": "dft", "energy_above_hull_meV_per_atom": 16, "magnetic_order": "none"}, "run_times": {"this_property": ["r²SCAN single point with band energies, 3 runs (9 atoms, 80 k-points): from 8 s (bands at 1 k-point) to 16 s (bands at 65 k-points) on 4 vCPUs (Intel Xeon), summing to 38 s.", "r²SCAN single point with band energies, 3 runs (9 atoms, 80 k-points): from 8 s (bands at 235 k-points) to 17 s (bands at 320 k-points) on 16 vCPUs (Intel Xeon), summing to 35 s.", "BoltzTraP2, band interpolation and Boltzmann transport (9 atoms, 2 bands, 379 irreducible k-points): 7 s on 4 vCPUs (Intel Xeon).", "Together these used 12 vCPU-minutes."]}}